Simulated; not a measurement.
{"formula": "AgGeSbO5", "space_group": "C2/c", "property": "point defect", "of": {"defect": "As on Ge's site"}, "method": {"name": "HSE06 supercell at one k-point, with the atoms held where r²SCAN left them after a search in PBEsol, and corrected for its size", "program": "VASP 6.6.1, with our DFT code for the band gap and the permittivities, and pydefect 0.10.1 for the correction"}, "notes": ["Charges from +1 to −1 were calculated, in a supercell of 80 atoms whose images lie 10.3 Å apart. There, at one mean-value k-point, away from Γ, VASP relaxed ten defect structures with PBEsol, and then, with r²SCAN, the best at each charge that the defect held. A relaxation stops, often at its first step in the second functional, once it is predicted to gain under 4 meV more in the first or 8 meV in the second, and that gain is counted. One that runs out of steps may have up to 50 meV left. The size correction (after Kumagai and Oba) uses a static permittivity of 9.2 to 12.0 by axis.", "Only the nearest neighbours are listed, so longer bonds may be left out.", "The remaining notes are on the crystal's structure and ground state.", "r²SCAN puts Cu's and Ag's filled d levels too high, so such a compound's gap is typically 0.8 to 1.5 eV too narrow, and can close."], "caution": "Some of these results are doubtful; see the notes after them.", "structure": {"cell": {"a": 6.84, "b": 8.999, "c": 7.301, "beta": 115.1}, "sites": [["Ag", "4e", 0, 0.3361, 0.25], ["Ge", "4e", 0, 0.6876, 0.25], ["Sb", "4a", 0, 0, 0], ["O", "4e", 0, 0.0754, 0.25], ["O", "8f", 0.1061, 0.2003, 0.6164], ["O", "8f", 0.1964, 0.4319, 0.9195]], "relaxed_in": "r²SCAN", "starting_structure": "a calculated one from the Alexandria database"}, "values": {"host_band_gap_eV": 2.1, "stable_charges": [1, 0], "further_charges_may_be_stable": true, "transition_levels": [{"charges": "+1/0", "above_valence_band_eV": null, "below_conduction_band_eV": null}]}, "ground_state": {"method": "r²SCAN", "program": "our DFT code", "energy_above_hull_meV_per_atom": 17, "magnetic_order": "none"}, "notes_on_the_results": {"notes": ["VASP then ran HSE06 on two of the defect's structures and on the perfect cell, with the atoms held. Those are the states that were stable in r²SCAN or might become so, and the hybrid hasn't tested any other charge. The valence-band top is the perfect cell's highest level, moved by r²SCAN's step from its k-point to the true top, and the gap of 2.1 eV is HSE06's by our DFT code. These values leave out spin–orbit coupling, which narrows the ground state's gap by 0.05 eV.", "As the Fermi level rises through the gap, the defect's charge goes from +1 to 0. (+1/0) isn't settled: at a charge of 0, not every starting structure settled in the search for a distortion that traps its electron. It isn't known whether the defect can turn negative.", "Counting from the valence-band top, the study from r²SCAN's energies, in the same gap, has (+1/0) not settled.", "At a charge of +1, it has 4 O at 1.71 Å, where Ge had 4 O at 1.76 Å.", "In HSE06 some of the charge is in a band at a charge of 0, so that state is left out.", "At a charge of −1 the extra electrons spread widely from each of the search's usual starting structures that settled in PBEsol, whose conduction band lies too low. So three distorted starting structures were relaxed again at a k-point where that band lies 0.93 eV higher. The lowest structure that kept those electrons localised was relaxed in r²SCAN at the usual k-point, and kept them there too.", "These further numbers aren't settled. A state at a charge of 0 isn't counted, since some of the charge is in a band. If it is counted, then by HSE06's own states, at +1 and 0, (+1/0) lies 0.25 eV inside the conduction band. The energy of so spread an electron depends on the cell. At its one k-point, the perfect crystal's lowest empty level lies 0.61 eV above the conduction-band bottom, and the electron gains up to 0.13 eV by exchange with itself."], "on_the_method": {"known_error": "Twenty donors' levels were 0.13 eV from measured ones on average, but the eight deeper than 0.1 eV were 0.3 off and the worst 1.2."}}, "run_times": {"this_property": ["Our DFT code, r²SCAN single point (16 atoms, 48 k-points): 9 s on 4 vCPUs (Intel Xeon).", "Our DFT code, HSE06 single point with band energies (16 atoms, 84 k-points, bands at 2 k-points): 87 s on 16 vCPUs (AMD EPYC).", "Our DFT code, r²SCAN single point with band energies (16 atoms, 100 k-points, bands at 4 k-points): 13 s on 4 vCPUs (Intel Xeon).", "Our DFT code, r²SCAN DFPT Γ-point phonons, permittivity and Born charges with their ground state (16 atoms, 120 k-points, further k-points of its own for the field's response): 1.9 min on 16 vCPUs (AMD EPYC).", "pydefect, finite-size charge corrections, 11 runs: 2 to 3 s each on 4 vCPUs (AMD EPYC), summing to 25 s.", "Its runs, timed or not, include those on the perfect crystal, and the semilocal search for the defect's structures."]}}